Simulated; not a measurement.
{"formula": "AgTaWO6", "space_group": "R3", "property": "refractive index and optical absorption", "method": {"name": "r²SCAN by independent particles, moved to HSE06's gap, without excitons, local fields, phonons or spin–orbit coupling", "program": "dft", "known_error": "In our tests on 54 crystals with direct gaps over 1.2 eV, it missed the refractive index measured below the gap by 3% on average, while Abbe numbers were about a quarter too high, and absorption near the edge was often only half the measured."}, "notes": ["If p, d or f levels of W form a band edge, spin–orbit coupling mixes them, which can brighten a weak or forbidden transition, though not one that parity forbids, and can shrink the spread between polarisations.", "The onsets share the error of HSE06's gap. In our tests on 25 oxides of early transition metals to which it gave 2 to 4 eV, HSE06 missed the measured gap, mostly an edge of absorption, by 0.4 eV on average, and was usually too wide.", "Coordinates of k are in the reciprocal axes of the conventional cell.", "The remaining notes are on the crystal's structure and ground state.", "r²SCAN puts Cu's and Ag's filled d levels too high, so such a compound's gap is typically 0.8 to 1.5 eV too narrow, and can close.", "With spin–orbit coupling a gap in r²SCAN is usually too narrow, so it needn't be nearer the real one than the gap without."], "caution": "Some of these results are doubtful; see the notes after them.", "values": {"refractive_index_at_long_wavelengths": 2.29, "electronic_permittivity": 5.25, "refractive_index_at_589_nm": 2.4, "refractive_index_at_589_nm_by_polarisation": {"across c": 2.43, "along c": 2.33}, "birefringence_at_long_wavelengths": 0.085, "birefringence_at_589_nm": 0.099, "abbe_number": 16, "onset_of_direct_absorption_at_1_per_μm_eV": 3.24, "onset_above_band_gap_eV": 0.07, "onset_of_direct_absorption_at_10_per_μm_eV": 3.63, "direct_absorption_at_589_nm_per_μm": 0, "efficiency_of_an_ideal_solar_cell_0.5_μm_thick_by_direct_absorption_percent": 2.4}, "structure": {"cell": {"a": 5.444, "c": 13.562}, "sites": [["Ag", "3a", 0, 0, 0], ["Ta", "3a", 0, 0, 0.2574], ["W", "3a", 0, 0, 0.7561], ["O", "9b", 0.0035, 0.462, 0.4923], ["O", "9b", 0.1174, 0.777, 0.329]], "relaxed_in": "r²SCAN", "starting_structure": "a calculated one, made by putting other elements into a structure from the Materials Project or the Crystallography Open Database and relaxing it with the learned potential PET-OMat"}, "ground_state": {"method": "r²SCAN", "program": "dft", "energy_above_hull_meV_per_atom": 26, "magnetic_order": "none"}, "notes_on_the_results": {"notes": ["Every transition is moved up by 1.03 eV, which makes the least direct gap 3.20 eV, as in HSE06. The band gap in HSE06 is 3.17 eV, and without phonons nothing is absorbed between the two.", "The transition across r²SCAN's least direct gap, at the zone-boundary point k = (0, 0.5, 1), is weak: its Kane energy 2|p|²/m is 0.14 eV, as a mean over polarisations (0.21 across c and 0.02 along c). The first transition at that point whose mean Kane energy is 1 eV or more lies 1.72 eV higher.", "Some polarisation reaches 1 per μm at 3.22 eV, and at 3.40 eV all of them do, a spread of 0.18 eV. By axis, it is first reached at 3.22 eV across c and 3.40 eV along c.", "Up to 10 eV, the mean ε₂, smoothed, has a peak of 6.7 at 5.4 eV.", "Sunlight (AM1.5G) offers 1.2 mA/cm² above the band gap of 3.17 eV, of which a film 500 nm thick on a mirror, with no reflection at its front, absorbs 0.9. With only the radiative loss of a perfect absorber with that gap, a film's efficiency would be 2.4%.", "Spin–orbit coupling, which is left out, narrows the least direct gap by 0.05 eV, and may move the onsets by as much."]}, "run_times": {"this_property": ["HSE06 single point with band energies (9 atoms, 98 k-points, bands at 3 k-points): 24 s on 16 vCPUs (AMD EPYC).", "r²SCAN single point with independent-particle optics, 2 runs (9 atoms, 5×5×5 k-mesh): 11 s (1 k-point for the optics, 24 empty bands) and 9.6 min (37 empty bands) on 4 vCPUs (AMD EPYC).", "Together these used 46 vCPU-minutes."]}}